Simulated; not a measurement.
{"formula": "Si3N4", "space_group": "P6_3/m", "property": "core-level binding energy in X-ray photoemission", "of": {"line": "N 1s"}, "method": {"name": "HSE06 without the valence electrons' spin–orbit coupling, with a core electron taken out of one atom in a supercell of 126 atoms, and the valence electrons relaxed (ΔSCF)", "program": "dft", "known_error": "In our tests without moments, this calculation in HSE06 missed 25 measured lines of B to Ti by 0.45 eV on average, mostly on the low side."}, "notes": ["The hole leaves the supercell charged. The DFT code adds 0.45 eV for its periodic images, with the electrons' permittivity of 4.0 to 4.1 that it gives in r²SCAN.", "Counted from the valence band's top, an energy tells as much of that top as of the atom's charge, and a spectrum that is counted from the Fermi level would lie higher.", "The sites of N are numbered as the structure lists them, and a value without a site is the mean over its atoms.", "The energies are the calculation's own, with no measured line to set their scale. In the supercell, the DFT code's search for a lower state of the electrons was off. Satellites, vibrations and surfaces are left out.", "The remaining notes are on the crystal's structure and ground state.", "The gap in r²SCAN is typically 20 to 30% too narrow, by our tests."], "values": {"binding_energy_from_the_valence_band_top_eV": 395.35, "binding_energy_from_the_valence_band_top_by_site_eV": {"N1": 395.05, "N2": 395.45}, "counted_from": "the valence band's top"}, "structure": {"cell": {"a": 7.606, "c": 2.906}, "sites": [["Si", "6h", 0.1755, 0.4061, 0.25], ["N", "2c", "1/3", "2/3", 0.25], ["N", "6h", 0.3303, 0.2991, 0.25]], "relaxed_in": "r²SCAN", "starting_structure": "a measured one from the Crystallography Open Database"}, "ground_state": {"method": "r²SCAN", "program": "dft", "energy_above_hull_meV_per_atom": 0, "magnetic_order": "none"}, "notes_on_the_results": {"notes": ["The same calculation in plain r²SCAN gives a mean of 396.44 eV. Part of that difference is the core's own, and alike in all of the element's crystals."]}, "run_times": {"this_property": ["HSE06 single point (14 atoms, 72 k-points): 22 s on 16 vCPUs (Intel Xeon).", "r²SCAN DFPT permittivity and Born charges with their ground state (14 atoms, 72 k-points, 72-point k-mesh for the density and further k-points of its own for the field's response): 10 s on 16 vCPUs (AMD EPYC).", "pydefect, image-charge correction: 2 s on 4 vCPUs (AMD EPYC).", "HSE06 ΔSCF core-level binding energy from a ground state and a spin-polarised core-hole run, 2 runs (126 atoms, 2×2×2 k-mesh): 32 to 72 min each on 32 vCPUs (Intel Xeon).", "r²SCAN single point (14 atoms, 72 k-points): 7 s on 4 vCPUs (AMD EPYC).", "r²SCAN ΔSCF core-level binding energy from a ground state and a spin-polarised core-hole run, 2 runs (126 atoms, 2×2×2 k-mesh): 74 s to 2.3 min each on 16 vCPUs (AMD EPYC).", "Together these used 56 vCPU-hours."]}}